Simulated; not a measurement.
{"material": "amorphous SiO₂/largely crystalline HfO₂ with an oxide layer of 75% Ta and 25% Nb", "family": "dipole layers between amorphous silica and largely crystalline hafnia", "design": {"dopant": "Ta", "codopant": "Nb", "share": 25}, "added_cations_1e14_per_cm2": {"Nb": 1.81, "Ta": 5.44}, "method": "Learned potentials made this structure. NEP89 quenched the two films, and PET-MAD relaxed them, and then, with every mass set to 25 u, melted the middle of the stack at 5000 K, held it at 3200 K for 4.5 ps, cooled it to 1400 K in 9 ps and then to 100 K, and relaxed it. r²SCAN at 500 eV (PAW, Γ point, dipole correction) then relaxed it for up to 12 steps, towards 0.12 eV/Å. Atoms tagged 0 stayed where the potentials put them, and those tagged 2 moved as one body. The undoped stacks' and crystalline oxides' values were calculated beforehand in the DFT code, with the same PAW files. A threshold shift is the vacuum step of a blank, which is the same stack with a layer of HfO₂, less this stack's.", "check_against_measurements": "This method missed its check: for six elements, differences between mean shifts were 0.32 V off, where 0.25 was allowed and predicting no change gives 0.44. That supports a large change's direction, and not its size. The other quantities are unchecked. No measured shift was compared for Nb.", "limits": "There is no silicon channel, gate metal or fixed charge, and the layer was put at the interface by hand. The potentials have no explicit long-range electrostatics. PET-MAD's energies favour large dipoles more than r²SCAN's do, so it probably exaggerates differences between layers. The slab's free faces can set its gap. The melt's height is fixed by an assumed volume for each oxide, which the added thickness mostly repeats.", "note": "This is one small glass. Its step scatters from glass to glass by 0.6 to 1.2 V, depending on the layer, so only the mean of many is a prediction. A state's shares are as the DFT code divides it among the atoms, and another division would give other shares.", "zero_of_the_shifts": "The blank only adds HfO₂ to HfO₂, which should shift nothing, yet its vacuum step lies 0.26 ± 0.05 V from that of the stack with no layer, for an unknown cause. So the zero of these shifts is unsure by about that much, and those from the blank were mostly more negative than the measured ones. This layer's mean shift is negative from the blank and positive from the stack with no layer, so the calculation doesn't show which way it moves a threshold.", "threshold_shift_of_all_cells_V": {"mean": -0.196, "standard_error": 0.076, "cells": 127, "mean_from_the_stack_with_no_layer": 0.067}, "r2SCAN": {"vacuum_step_hafnia_less_silica_eV": -1.28, "slab_gap_eV": 3.683, "highest_filled_state_shares": {"Si": 0.0, "O": 0.95, "Hf": 0.04, "Nb": 0.0, "Ta": 0.0}, "lowest_empty_state_shares": {"Si": 0.0, "O": 0.33, "Hf": 0.01, "Nb": 0.31, "Ta": 0.35}, "threshold_shift_V": -0.803, "largest_force_left_eV_per_angstrom": 0.079, "dopants": {"Nb": {"effective_coordination_number": 4.71, "oxygen_bond_angstrom": 1.925, "share_of_its_oxygens_on_Si": 0.18, "share_of_its_oxygens_on_Hf": 0.36}, "Ta": {"effective_coordination_number": 4.79, "oxygen_bond_angstrom": 1.927, "share_of_its_oxygens_on_Si": 0.29, "share_of_its_oxygens_on_Hf": 0.25}}, "Si_O_Si_bridges": 44, "oxygens_on_one_Si": 8, "O_O_bonds": 0}, "structure_from_the_learned_potentials": {"cell_angstrom": [10.5, 10.5, 30.0], "elements": "Si Si Si O O Si O Si O O O O O Si O Si O Si O O O Si O O Si O O O O O Si Si Si O Si Si O Si O O O O Si O Si O O O O O Si Si O O O Si Si O O O Si O O Si O O O O O O O O Hf O O O Hf O O O O O O O O O O O Hf Hf O O O O Hf O Hf Hf Hf Hf Hf O O O O Hf O Hf O Hf Hf O O O O Hf O O Hf O Hf Hf Hf O O Hf Hf O Hf Hf O O O O Hf O O O O O O O O O O O O O O O O O O O O Nb O O Nb O O Ta O Ta Ta Ta O O Ta O Ta O", "tags": "1000001001111010101000100000111111001100000110100011111111101111011010001222122122122221111112211121212112121222112111222112211122122121112212211111111111111111111111111111", "positions_angstrom": [[4.65, 6.519, 13.441], [4.351, 6.326, 8.904], [2.448, 8.462, 8.055], [2.838, 4.144, 6.215], [7.627, 9.33, 5.357], [5.653, 1.527, 7.804], [5.286, 0.61, 9.069], [7.677, 0.293, 6.052], [6.146, 0.677, 6.485], [6.582, 0.754, 17.496], [10.219, 7.037, 10.626], [4.059, 6.2, 10.471], [0.139, 3.56, 15.103], [7.079, 5.138, 6.157], [6.045, 1.894, 15.177], [1.261, 4.443, 6.465], [1.662, 5.278, 10.578], [0.442, 7.311, 6.406], [4.242, 9.527, 10.979], [1.574, 8.473, 6.672], [0.241, 3.421, 5.664], [9.214, 2.897, 5.98], [7.805, 7.856, 13.503], [8.537, 1.519, 5.321], [8.112, 7.9, 5.987], [5.745, 7.101, 8.746], [7.882, 7.853, 7.608], [10.353, 6.924, 7.857], [1.118, 2.794, 10.158], [8.36, 9.651, 11.578], [10.497, 7.835, 9.254], [9.415, 10.245, 10.499], [9.124, 5.874, 10.801], [9.69, 4.558, 10.071], [7.291, 6.694, 8.597], [4.309, 4.074, 6.894], [4.577, 8.094, 13.126], [6.028, 0.432, 14.44], [3.362, 9.729, 8.403], [4.557, 2.524, 7.206], [8.149, 4.062, 5.596], [8.451, 0.153, 7.47], [8.473, 1.536, 8.338], [9.592, 9.162, 9.315], [3.97, 10.468, 9.701], [7.405, 5.312, 7.749], [1.515, 8.333, 9.356], [3.285, 7.091, 7.969], [7.002, 2.208, 8.408], [9.685, 7.836, 5.553], [4.062, 9.519, 12.603], [7.591, 6.254, 13.333], [7.829, 6.484, 10.068], [3.375, 5.708, 12.816], [1.95, 1.84, 12.47], [8.402, 9.335, 13.164], [2.42, 2.363, 11.013], [8.972, 1.14, 9.823], [9.917, 1.397, 13.652], [4.376, 4.826, 8.328], [3.119, 5.183, 11.301], [6.077, 5.964, 12.856], [3.463, 3.592, 11.22], [0.735, 4.272, 9.666], [0.984, 4.418, 8.085], [3.039, 1.17, 10.171], [5.633, 9.807, 15.536], [9.368, 2.627, 7.578], [2.492, 9.672, 13.005], [7.318, 6.586, 5.423], [1.026, 5.926, 5.827], [5.529, 4.662, 5.968], [1.149, 9.898, 20.546], [3.76, 6.388, 22.857], [6.247, 1.142, 24.616], [3.76, 9.888, 22.858], [6.544, 2.832, 20.447], [6.289, 6.389, 22.659], [1.042, 6.384, 22.68], [5.158, 4.557, 20.916], [6.246, 4.64, 24.613], [3.447, 1.134, 24.676], [5.007, 9.857, 19.08], [8.687, 8.136, 24.679], [1.001, 4.635, 24.636], [6.247, 8.145, 24.609], [9.016, 2.881, 22.864], [10.484, 6.696, 15.063], [6.524, 9.79, 20.519], [3.808, 8.063, 19.343], [5.126, 8.067, 20.947], [10.401, 4.685, 21.051], [7.924, 6.351, 19.072], [6.289, 9.895, 22.655], [2.298, 6.385, 24.259], [4.364, 8.109, 17.349], [1.282, 6.414, 20.615], [9.193, 4.725, 19.314], [10.134, 1.133, 23.159], [9.314, 1.297, 19.218], [7.54, 9.886, 24.244], [2.37, 8.275, 20.771], [1.043, 9.886, 22.678], [5.171, 1.181, 20.931], [2.411, 4.649, 20.853], [2.298, 2.884, 24.259], [7.682, 4.514, 20.738], [10.131, 4.633, 23.162], [2.739, 2.91, 19.068], [7.539, 6.386, 24.246], [2.298, 9.886, 24.26], [9.016, 9.884, 22.862], [10.376, 8.17, 21.024], [2.373, 9.935, 18.74], [6.291, 2.884, 22.656], [1.345, 2.923, 20.607], [5.296, 2.811, 18.791], [7.71, 1.013, 20.452], [7.539, 2.882, 24.245], [3.447, 8.135, 24.675], [4.878, 4.638, 23.14], [3.801, 4.643, 19.293], [6.579, 6.324, 20.558], [1.044, 2.88, 22.677], [3.762, 2.887, 22.86], [9.089, 8.034, 19.313], [3.869, 1.2, 19.253], [5.262, 6.335, 18.971], [4.877, 8.139, 23.138], [4.879, 1.138, 23.139], [3.826, 5.02, 17.289], [1.003, 8.137, 24.636], [8.685, 4.632, 24.677], [7.43, 9.223, 18.701], [10.132, 8.136, 23.161], [10.395, 2.993, 19.201], [10.382, 1.177, 20.984], [7.682, 8.123, 20.901], [1.003, 1.137, 24.636], [8.689, 1.132, 24.678], [10.118, 9.921, 19.123], [9.017, 6.385, 22.867], [3.446, 4.637, 24.674], [4.724, 6.292, 15.031], [1.428, 0.744, 15.049], [3.568, 1.033, 17.13], [0.294, 10.47, 11.327], [7.894, 2.887, 18.705], [9.974, 9.242, 13.702], [8.46, 2.459, 16.183], [7.953, 5.442, 14.695], [6.714, 7.541, 16.728], [9.401, 7.992, 17.209], [6.356, 4.466, 16.784], [1.473, 8.915, 16.32], [10.234, 8.567, 15.756], [4.923, 0.25, 13.246], [0.531, 1.388, 17.352], [6.014, 9.171, 17.263], [8.695, 5.621, 12.317], [2.697, 6.399, 19.139], [0.978, 0.344, 13.053], [9.472, 10.356, 15.958], [6.698, 2.507, 16.947], [9.64, 5.09, 15.503], [10.056, 1.664, 15.5], [7.487, 10.475, 13.866], [10.43, 6.415, 19.169], [1.946, 0.221, 16.929], [2.415, 1.068, 20.714], [5.289, 6.035, 16.815], [9.43, 4.928, 17.261]]}, "structure_after_r2SCAN": {"cell_angstrom": [10.5, 10.5, 30.0], "elements": "Si Si Si O O Si O Si O O O O O Si O Si O Si O O O Si O O Si O O O O O Si Si Si O Si Si O Si O O O O Si O Si O O O O O Si Si O O O Si Si O O O Si O O Si O O O O O O O O Hf O O O Hf O O O O O O O O O O O Hf Hf O O O O Hf O Hf Hf Hf Hf Hf O O O O Hf O Hf O Hf Hf O O O O Hf O O Hf O Hf Hf Hf O O Hf Hf O Hf Hf O O O O Hf O O O O O O O O O O O O O O O O O O O O Nb O O Nb O O Ta O Ta Ta Ta O O Ta O Ta O", "tags": "1000001001111010101000100000111111001100000110100011111111101111011010001222122122122221111112211121212112121222112111222112211122122121112212211111111111111111111111111111", "positions_angstrom": [[4.572, 6.424, 13.455], [4.351, 6.326, 8.904], [2.448, 8.462, 8.055], [2.838, 4.144, 6.215], [7.627, 9.33, 5.357], [5.653, 1.527, 7.804], [5.26, 0.634, 9.082], [7.677, 0.293, 6.052], [6.146, 0.677, 6.485], [6.298, 0.591, 17.57], [10.232, 6.98, 10.631], [4.035, 6.144, 10.465], [-0.04, 3.4, 15.225], [7.079, 5.138, 6.157], [5.935, 1.722, 15.209], [1.261, 4.443, 6.465], [1.638, 5.214, 10.578], [0.442, 7.311, 6.406], [4.281, 9.43, 10.952], [1.574, 8.473, 6.672], [0.241, 3.421, 5.664], [9.214, 2.897, 5.98], [7.745, 7.736, 13.538], [8.537, 1.519, 5.321], [8.112, 7.9, 5.987], [5.745, 7.101, 8.746], [7.882, 7.853, 7.608], [10.353, 6.924, 7.857], [1.111, 2.727, 10.112], [8.277, 9.579, 11.594], [10.494, 7.809, 9.269], [9.334, 10.191, 10.518], [9.117, 5.831, 10.796], [9.676, 4.507, 10.066], [7.291, 6.694, 8.597], [4.309, 4.074, 6.894], [4.481, 7.996, 13.134], [5.93, 0.265, 14.468], [3.362, 9.729, 8.403], [4.557, 2.524, 7.206], [8.149, 4.062, 5.596], [8.451, 0.153, 7.47], [8.473, 1.536, 8.338], [9.548, 9.106, 9.342], [3.976, 10.431, 9.721], [7.405, 5.312, 7.749], [1.504, 8.334, 9.352], [3.285, 7.091, 7.969], [7.002, 2.208, 8.408], [9.685, 7.836, 5.553], [4.005, 9.42, 12.568], [7.519, 6.138, 13.327], [7.841, 6.474, 10.059], [3.313, 5.617, 12.806], [1.818, 1.819, 12.501], [8.333, 9.223, 13.178], [2.361, 2.295, 11.046], [8.921, 1.096, 9.831], [9.82, 1.277, 13.717], [4.376, 4.826, 8.328], [3.096, 5.112, 11.284], [5.998, 5.879, 12.859], [3.423, 3.516, 11.216], [0.72, 4.218, 9.657], [0.984, 4.418, 8.085], [3.009, 1.059, 10.29], [5.499, 9.636, 15.553], [9.368, 2.627, 7.578], [2.432, 9.622, 12.915], [7.318, 6.586, 5.423], [1.026, 5.926, 5.827], [5.529, 4.662, 5.968], [0.839, 9.732, 20.601], [3.431, 6.215, 22.915], [5.918, 0.968, 24.674], [3.431, 9.714, 22.917], [6.214, 2.682, 20.52], [5.96, 6.215, 22.718], [0.713, 6.211, 22.738], [4.835, 4.4, 20.968], [5.917, 4.466, 24.672], [3.118, 0.961, 24.735], [4.722, 9.698, 19.151], [8.358, 7.963, 24.738], [0.672, 4.461, 24.695], [5.918, 7.971, 24.668], [8.687, 2.708, 22.923], [10.342, 6.522, 15.13], [6.22, 9.609, 20.59], [3.505, 7.9, 19.387], [4.814, 7.895, 21.002], [10.088, 4.501, 21.103], [7.626, 6.18, 19.14], [5.96, 9.722, 22.714], [1.97, 6.212, 24.318], [4.068, 7.999, 17.389], [0.977, 6.248, 20.672], [8.881, 4.544, 19.37], [9.805, 0.96, 23.218], [8.975, 1.112, 19.313], [7.211, 9.713, 24.302], [2.064, 8.118, 20.816], [0.714, 9.713, 22.737], [4.844, 1.023, 21.005], [2.098, 4.48, 20.887], [1.969, 2.71, 24.318], [7.37, 4.346, 20.803], [9.802, 4.46, 23.22], [2.43, 2.736, 19.121], [7.21, 6.212, 24.305], [1.969, 9.712, 24.318], [8.687, 9.711, 22.921], [10.063, 8.0, 21.067], [2.084, 9.786, 18.805], [5.962, 2.711, 22.715], [1.027, 2.756, 20.658], [4.988, 2.649, 18.864], [7.378, 0.854, 20.527], [7.21, 2.709, 24.304], [3.118, 7.962, 24.734], [4.549, 4.464, 23.199], [3.493, 4.477, 19.319], [6.27, 6.159, 20.619], [0.715, 2.706, 22.736], [3.433, 2.713, 22.919], [8.791, 7.857, 19.344], [3.57, 1.04, 19.337], [4.974, 6.178, 19.015], [4.548, 7.966, 23.196], [4.55, 0.964, 23.198], [3.547, 4.912, 17.322], [0.674, 7.963, 24.695], [8.356, 4.459, 24.736], [7.139, 9.07, 18.762], [9.803, 7.962, 23.22], [10.079, 2.793, 19.244], [10.05, 1.004, 21.05], [7.381, 7.958, 20.955], [0.674, 0.964, 24.695], [8.36, 0.959, 24.737], [9.81, 9.769, 19.173], [8.688, 6.212, 22.926], [3.117, 4.464, 24.733], [4.6, 6.169, 15.046], [1.315, 0.56, 15.07], [3.418, 0.805, 17.203], [0.197, 10.421, 11.361], [7.58, 2.735, 18.781], [9.898, 9.122, 13.711], [8.298, 2.206, 16.32], [7.824, 5.273, 14.672], [6.433, 7.377, 16.848], [9.184, 7.834, 17.239], [6.065, 4.268, 16.809], [1.286, 8.721, 16.377], [10.055, 8.391, 15.792], [4.855, 0.134, 13.25], [0.422, 1.243, 17.367], [5.722, 9.035, 17.322], [8.641, 5.56, 12.299], [2.401, 6.24, 19.201], [0.9, 0.274, 13.08], [9.337, 10.184, 15.983], [6.5, 2.328, 17.001], [9.467, 4.94, 15.574], [9.921, 1.507, 15.581], [7.396, 10.322, 13.916], [10.133, 6.231, 19.224], [1.788, 0.027, 16.948], [2.091, 0.904, 20.784], [5.057, 5.87, 16.857], [9.097, 4.776, 17.309]]}, "run_times": ["melt and quench of 2 cells with the learned potential PET-MAD, 64 runs (172 atoms): 3,466 to 6,627 s each on 4 vCPUs (AMD EPYC, Intel Xeon).", "r²SCAN relaxation, 128 runs (172 atoms): 137 to 808 s each on 16 vCPUs (AMD EPYC, Intel Xeon).", "HSE06 single point, 4 runs (172 atoms): 474 to 618 s each on 16 vCPUs (AMD EPYC)."]}